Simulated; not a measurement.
{"series": "Guests put into the same voids of amorphous Ta₇₅Si₂₅, in which only the guest changes", "guest": "Zn", "host": "amorphous Ta₇₅Si₂₅", "what": "One extra Zn atom, put in turn into each cell's roomiest void and the roomiest that lies 4.5 Å or more from that, and the lowest way that was found out of the place in which it comes to rest. That can be the site of a host atom, which it has pushed away. These are single hops, often uphill or with neighbours moving too, and not a path across the film.", "method": "Plane-wave PAW DFT in our DFT code, in neutral cells at the host's own lattice, with a Gaussian smearing of 0.1 eV and no vibrational terms. r²SCAN relaxed the atoms to about 0.025 eV/Å, and ran climbing-image elastic bands to 0.06, at the one k-point (¼, ¼, ¼) and without the program's default test that a top has only one unstable direction. Its energies are single points with a search for lower electronic states, on a shifted 2×2×2 mesh, with a smooth cutoff centred on 510 eV, and are extrapolated to no smearing. PBEsol and RPBE have the same structures, scaled to the host's volume in that functional, with no relaxation or search of their own, so a very low barrier can come out negative. They start from r²SCAN's state, or for a foreign guest from V to Ni afresh, with a moment on it.", "search": "The learned potential PET-MAD-S 1.6 let the guest fall, up to six times, to any lower state that it found within 2 Å or behind a barrier under 0.3 eV. It then pulled it in up to 16 directions until it rested in a well 2 Å or more away, and relaxed up to six of those paths. r²SCAN ran up to four of the lowest. From r²SCAN's start, another learned potential then made bands to up to 32 points around the guest, and r²SCAN ran up to three of the lowest. Where r²SCAN met a lower start, both searches proposed again from there, for up to six rounds in all. r²SCAN's lowest band from the last start that moves the guest 1.8 Å or more is given, with any that ends in a well preferred.", "definitions": "The solution energy is the cell's with the guest, less the host's and that of an atom of the guest's element. Where the host relaxed to a lower state once the guest was taken out, that state is the reference (host_settled_by_eV). The barrier is the path's top over its start, and the top over the element is the sum of those two. Any settling of the glass along the path counts in its top and end. An element's reference is its crystal, relaxed in each functional: hexagonal close-packed Zn. A rate is (kT/h) exp(−barrier/kT), with that prefactor assumed, for a guest that is already at the start. It ignores the hop back, and so is no rate of diffusion. Neighbours lie within 0.45 Å of the sum of the two covalent radii. Charges and volumes are Bader's, and are null where the program warned of unstable basins at or beside the guest, and for Be, whose charges proved erratic. Moments are Hirshfeld's, and in a host that is otherwise no magnet a small one on the cell alone may be an artefact. atoms_near lists those within 3.6 Å of the guest, by their x, y and z from it in Å. band is at the one k-point, and gives each image's distance of the guest from its start in Å, and its energy in eV. Of the other bands, an unfinished one was usually stopped as too high, so its top is no saddle, and one to no well ends under 0.05 eV below its top. band's_warnings are the program's own codes. estimated_change_at_a_relaxed_volume_eV comes from the pressures and the bulk modulus, and isn't included in any value.", "lab_check": "This missed its check. It rests on three loose measurements of Cu's activation energy, with a mark of 25% on average. The last probably includes the energy of solution, and our mean top over the element is 58% under it. We found no value that we could use for amorphous Ta–N, Ta–Si–N, Ti–Si–N, W–N or a carbide. In 32 scored cases in metallic glasses the same barrier was on average 53% off, and too low in all. So these single hops' barriers and rates shouldn't be taken for those of long-range diffusion. No solution energy was checked.", "known_errors": "Sites differ, so in nitrides and carbides a case's mean solution energy has a standard error of about 0.24 eV (34% of its typical size), and its mean barrier one of 0.23 eV (18%). In other hosts those are 0.16 eV (26%) and 0.18 eV (16%). A missed path leaves a barrier too high, and a missed site leaves a solution energy too high and usually its barrier too low. A settling of the glass that no run exposed counts as binding, and leaves a solution energy too low. The later rounds of the search lowered the first round's top by over 0.1 eV in 161 of 791 voids. In 5% of hops the motion across the top is chiefly the host's, so the barrier of the guest's own step may differ. In 15 cases, a search twice as hard from another seed moved 90 solution energies by a mean of 0.24 eV (31% of their mean size): 22 down and 14 up by over 0.1 eV, and at worst by 2.0. It moved 88 barriers by a mean of 0.29 eV (22% of their mean size): 22 down and 24 up by over 0.1 eV, and at worst by 2.5. It moved those 15 cases' mean barriers by a mean of 0.16 eV (12% of their mean size). Going from the one k-point to the mesh moved 1309 barriers of voids and vacancies by a mean of 0.05 eV (5% of their mean size), and a 3×3×3 mesh then moved 16 voids' barriers by a mean of 0.02 eV (1% of their mean size). VASP's r²SCAN, on the same structures, differed from 23 barriers by a mean of 0.005 eV (0.5% of their mean size). The test of a top's order left 13 voids' barriers unchanged, 12 of them in metallic glasses. Three more, in trial cells of nitrides, gave no comparison, as the repeat found a lower start. No larger cell was tried.", "the_host": {"cells": "3 periodic cells with no surface, chosen from four or five for a low energy and no strong Bragg peak, though so small a cell can be partly ordered or demixed. Learned potentials quenched them from the melt (NEP89, under 1 GPa, at about 4 and 60 K/ps). The learned PET-MAD-S 1.6 annealed each briefly and kept whichever of 770 or more local disturbances, swaps of unlike atoms among them, lowered it, and r²SCAN relaxed it to about zero stress. Such a glass can still settle further, and a deposited film can be more porous, less pure or crystalline.", "atoms_in_a_cell": {"Si": 25, "Ta": 75}, "in_r²SCAN_without_spin": {"density_g_cm3": 13.92, "one_cell's_rough_bulk_modulus_GPa": 210, "states_at_the_Fermi_level_per_eV_and_atom": 0.59, "mean_Bader_charges_e": {"Si": -1.31, "Ta": 0.44}}}, "over_the_voids": {"solution_energy_eV": {"count": 6, "mean": {"r²SCAN": 1.21, "PBEsol": 1.13, "RPBE": 1.28}, "r²SCAN's_range": [0.88], "r²SCAN's_standard_error": 0.15, "methods'_agreement_beyond_0.05_eV": {"on_each_member's_sign": {"agree": 6, "disagree": 0}, "on_each_pair's_order": {"agree": 12, "disagree": 0, "too_close_to_tell": 3}}}, "barrier_eV": {"count": 6, "mean": {"r²SCAN": 0.73, "PBEsol": 0.72, "RPBE": 0.67}, "r²SCAN's_range": [0.91], "r²SCAN's_standard_error": 0.06, "methods'_agreement_beyond_0.05_eV": {"on_each_member's_sign": {"agree": 6, "disagree": 0}, "on_each_pair's_order": {"agree": 11, "disagree": 1, "too_close_to_tell": 3}}}, "top_over_the_element_eV": {"count": 6, "mean": {"r²SCAN": 1.94, "PBEsol": 1.85, "RPBE": 1.95}, "r²SCAN's_range": [1.54], "r²SCAN's_standard_error": 0.11, "methods'_agreement_beyond_0.05_eV": {"on_each_member's_sign": {"agree": 6, "disagree": 0}, "on_each_pair's_order": {"agree": 14, "disagree": 0, "too_close_to_tell": 1}}}}, "voids": [{"cell": 1, "solution_energy_eV": {"r²SCAN": 1.13, "RPBE": 1.27}, "barrier_eV": {"r²SCAN": 0.76, "PBEsol": 0.69, "RPBE": 0.6}, "top_over_the_element_eV": {"r²SCAN": 1.89, "PBEsol": 1.8, "RPBE": 1.87}, "end_over_start_eV": {"r²SCAN": 0.17, "PBEsol": 0.17, "RPBE": 0.03}, "log10_of_the_hop's_rate_per_s": {"100 °C": {"r²SCAN": 2.6, "PBEsol": 3.6, "RPBE": 4.8, "spread": 2.2}, "400 °C": {"r²SCAN": 7.5, "PBEsol": 8.0, "RPBE": 8.7, "spread": 1.2}}, "in_r²SCAN": {"start's_distance_from_the_void_Å": 0.3, "at_the_start": {"neighbours": {"Si": {"count": 2, "shortest_Å": 2.39, "mean_Å": 2.4}, "Ta": {"count": 7, "shortest_Å": 2.48, "mean_Å": 2.64}}, "charge_e": -0.83, "volume_Å³": 13.7, "moment_μB": 0.0, "atoms_near": "Si 0.96 1.45 1.63; Si -1.96 0.73 -1.19; Ta 0.11 -1.10 2.21; Ta 0.04 -0.69 -2.38; Ta 2.41 0.62 -0.47; Ta -1.68 -1.93 -0.14; Ta -1.68 1.48 1.46; Ta 0.16 2.57 -0.79; Ta 0.86 -2.88 -0.40; Si 2.53 -1.52 -1.60"}, "host_atoms_displaced_over_1_Å_at_the_start": {}, "rise_in_the_cell's_pressure_on_insertion_GPa": 1.66, "estimated_change_at_a_relaxed_volume_eV": {"solution_energy": -0.07, "barrier": -0.02}, "at_the_top": {"neighbours": {"Si": {"count": 2, "shortest_Å": 2.26, "mean_Å": 2.45}, "Ta": {"count": 8, "shortest_Å": 2.45, "mean_Å": 2.84}}, "charge_e": -0.55, "volume_Å³": 14.1, "moment_μB": 0.0, "atoms_near": "Si -1.14 1.06 -1.64; Ta 1.36 -1.36 1.51; Ta -0.86 2.03 1.17; Ta -0.66 -2.47 -0.55; Ta 0.83 -0.72 -2.39; Si 1.78 1.41 1.33; Ta 1.15 2.43 -1.10; Ta 3.03 0.38 -0.59; Ta -1.56 -1.76 2.05; Ta -3.30 0.62 0.16"}, "moving_most_across_the_top": "the guest", "at_the_end": {"neighbours": {"Si": {"count": 2, "shortest_Å": 2.3, "mean_Å": 2.46}, "Ta": {"count": 7, "shortest_Å": 2.48, "mean_Å": 2.7}}, "charge_e": -0.7, "volume_Å³": 14.5, "moment_μB": 0.0}, "jump_Å": 2.06, "neighbours_left_behind": 4, "other_atoms_that_moved_over_1_Å": [], "band": [[0.0, 0.0], [0.2, 0.16], [0.6, 0.68], [1.1, 0.9], [1.5, 0.76], [1.9, 0.48], [2.1, 0.34]], "other_bands'_tops_eV": ["0.90", "0.90", "1.98 (unfinished)"], "moved_with_spin": false, "rise_in_the_cell's_pressure_from_start_to_top_GPa": 0.22}}, {"cell": 1, "solution_energy_eV": {"r²SCAN": 1.32, "PBEsol": 1.24, "RPBE": 1.31}, "barrier_eV": {"r²SCAN": 0.77, "PBEsol": 0.71, "RPBE": 0.77}, "top_over_the_element_eV": {"r²SCAN": 2.09, "PBEsol": 1.96, "RPBE": 2.08}, "end_over_start_eV": {"r²SCAN": 0.31, "PBEsol": 0.25, "RPBE": 0.34}, "log10_of_the_hop's_rate_per_s": {"100 °C": {"r²SCAN": 2.4, "PBEsol": 3.2, "RPBE": 2.5, "spread": 0.8}, "400 °C": {"r²SCAN": 7.4, "PBEsol": 7.8, "RPBE": 7.4, "spread": 0.4}}, "in_r²SCAN": {"start's_distance_from_the_void_Å": 0.9, "at_the_start": {"neighbours": {"Si": {"count": 3, "shortest_Å": 2.28, "mean_Å": 2.42}, "Ta": {"count": 7, "shortest_Å": 2.53, "mean_Å": 2.77}}, "charge_e": -0.53, "volume_Å³": 13.4, "moment_μB": 0.0, "atoms_near": "Si 0.95 1.27 1.65; Si -0.09 -1.91 -1.50; Ta -1.47 -1.88 0.83; Si -2.49 0.56 -0.17; Ta 1.77 0.31 -1.87; Ta -0.19 2.67 -0.32; Ta -1.19 0.25 -2.59; Ta 2.67 -0.72 0.76; Ta 0.57 -1.10 2.63; Ta -1.70 0.83 2.24"}, "host_atoms_displaced_over_1_Å_at_the_start": {}, "rise_in_the_cell's_pressure_on_insertion_GPa": 1.67, "estimated_change_at_a_relaxed_volume_eV": {"solution_energy": -0.07, "barrier": -0.02}, "at_the_top": {"neighbours": {"Si": {"count": 2, "shortest_Å": 2.3, "mean_Å": 2.38}, "Ta": {"count": 6, "shortest_Å": 2.44, "mean_Å": 2.62}}, "charge_e": -0.68, "volume_Å³": 13.8, "moment_μB": 0.0, "atoms_near": "Si -1.38 -0.70 -1.70; Ta 2.16 0.62 0.94; Si -0.07 2.22 1.04; Ta -2.40 -0.38 0.71; Ta 0.29 -2.52 -0.14; Ta 0.69 1.61 -1.85; Ta -0.35 0.20 2.65; Ta 1.90 -0.94 -2.09; Si 2.74 -1.89 0.34; Ta 1.40 -2.21 2.44"}, "moving_most_across_the_top": "the guest", "at_the_end": {"neighbours": {"Si": {"count": 2, "shortest_Å": 2.5, "mean_Å": 2.62}, "Ta": {"count": 8, "shortest_Å": 2.55, "mean_Å": 2.76}}, "charge_e": -0.46, "volume_Å³": 13.6, "moment_μB": 0.0}, "jump_Å": 2.48, "neighbours_left_behind": 5, "other_atoms_that_moved_over_1_Å": ["Ta 1.1"], "band": [[0.0, 0.0], [0.0, 0.09], [0.1, 0.12], [0.4, 0.24], [0.8, 0.46], [1.3, 0.72], [1.6, 0.79], [1.9, 0.64], [2.2, 0.46], [2.4, 0.42], [2.5, 0.38]], "other_bands'_tops_eV": ["0.86", "0.86", "2.07 (unfinished)", "2.08 (unfinished)"], "moved_with_spin": false, "rise_in_the_cell's_pressure_from_start_to_top_GPa": 0.2}}, {"cell": 2, "solution_energy_eV": {"r²SCAN": 1.2, "RPBE": 1.26}, "barrier_eV": {"r²SCAN": 0.79, "PBEsol": 0.78, "RPBE": 0.7}, "top_over_the_element_eV": {"r²SCAN": 1.99, "PBEsol": 1.89, "RPBE": 1.96}, "end_over_start_eV": {"r²SCAN": 0.1, "PBEsol": 0.26, "RPBE": 0.08}, "log10_of_the_hop's_rate_per_s": {"100 °C": {"r²SCAN": 2.2, "PBEsol": 2.4, "RPBE": 3.4, "spread": 1.2}, "400 °C": {"r²SCAN": 7.2, "PBEsol": 7.3, "RPBE": 7.9, "spread": 0.7}}, "host_settled_by_eV": {"r²SCAN": 0.09}, "in_r²SCAN": {"start's_distance_from_the_void_Å": 0.5, "at_the_start": {"neighbours": {"Si": {"count": 4, "shortest_Å": 2.29, "mean_Å": 2.47}, "Ta": {"count": 6, "shortest_Å": 2.48, "mean_Å": 2.76}}, "charge_e": -0.49, "volume_Å³": 13.0, "moment_μB": 0.0, "atoms_near": "Si 1.64 0.31 -1.57; Si 0.60 2.19 0.97; Ta -1.43 -2.00 -0.31; Si -2.40 0.63 0.23; Ta 2.21 0.13 1.38; Si 0.53 -1.99 1.63; Ta -0.92 1.89 -1.62; Ta -1.13 0.01 2.48; Ta 1.58 -2.32 -0.82; Ta -0.12 -1.19 -2.95"}, "host_atoms_displaced_over_1_Å_at_the_start": {}, "rise_in_the_cell's_pressure_on_insertion_GPa": 1.49, "estimated_change_at_a_relaxed_volume_eV": {"solution_energy": -0.06, "barrier": -0.02}, "at_the_top": {"neighbours": {"Si": {"count": 3, "shortest_Å": 2.39, "mean_Å": 2.5}, "Ta": {"count": 7, "shortest_Å": 2.51, "mean_Å": 2.83}}, "charge_e": -0.55, "volume_Å³": 14.1, "moment_μB": 0.0, "atoms_near": "Si 0.56 2.31 -0.18; Ta 2.00 -1.35 0.69; Si 1.08 -1.13 -1.97; Si -2.50 -0.55 -0.39; Ta -1.85 1.72 0.76; Ta -1.29 -1.34 1.87; Ta -1.14 0.51 -2.34; Ta 0.56 0.76 2.84; Ta 1.59 1.50 -2.24; Ta -1.19 -2.88 -0.96; Ta 2.95 1.75 0.69; Si 0.44 -3.39 1.09"}, "moving_most_across_the_top": "Si, 2.4 Å from the guest", "at_the_end": {"neighbours": {"Si": {"count": 1, "shortest_Å": 2.51, "mean_Å": 2.51}, "Ta": {"count": 9, "shortest_Å": 2.56, "mean_Å": 2.87}}, "charge_e": -0.53, "volume_Å³": 15.1, "moment_μB": 0.0}, "jump_Å": 2.4, "neighbours_left_behind": 6, "other_atoms_that_moved_over_1_Å": ["Si 2.6"], "band": [[0.0, 0.0], [0.5, 0.22], [0.9, 0.39], [1.1, 0.56], [1.5, 0.74], [1.8, 0.56], [2.2, 0.26], [2.4, 0.08]], "other_bands'_tops_eV": ["2.10", "1.40 (unfinished)", "1.45 (unfinished)", "1.45 (unfinished)"], "moved_with_spin": false, "rise_in_the_cell's_pressure_from_start_to_top_GPa": 0.21}}, {"cell": 2, "solution_energy_eV": {"PBEsol": 1.56, "RPBE": 1.78}, "barrier_eV": {"PBEsol": 0.58, "RPBE": 0.47}, "top_over_the_element_eV": {"PBEsol": 2.14, "RPBE": 2.26}, "end_over_start_eV": {"r²SCAN": -0.29, "PBEsol": -0.01, "RPBE": -0.13}, "log10_of_the_hop's_rate_per_s": {"100 °C": {"r²SCAN": 6.2, "PBEsol": 5.1, "RPBE": 6.5, "spread": 1.4}, "400 °C": {"r²SCAN": 9.4, "PBEsol": 8.8, "RPBE": 9.6, "spread": 0.8}}, "in_r²SCAN": {"start's_distance_from_the_void_Å": 2.9, "at_the_start": {"neighbours": {"Si": {"count": 2, "shortest_Å": 2.49, "mean_Å": 2.56}, "Ta": {"count": 8, "shortest_Å": 2.62, "mean_Å": 2.79}}, "charge_e": -0.51, "volume_Å³": 14.3, "moment_μB": 0.0}, "host_atoms_displaced_over_1_Å_at_the_start": {"Si": 1, "Ta": 1}, "rise_in_the_cell's_pressure_on_insertion_GPa": 1.39, "estimated_change_at_a_relaxed_volume_eV": {"solution_energy": -0.05, "barrier": -0.03}, "at_the_top": {"neighbours": {"Si": {"count": 1, "shortest_Å": 2.47, "mean_Å": 2.47}, "Ta": {"count": 6, "shortest_Å": 2.61, "mean_Å": 2.66}}, "charge_e": -0.57, "volume_Å³": 15.0, "moment_μB": 0.0, "atoms_near": "Si 1.87 -0.71 1.45; Ta -1.76 -1.42 -1.31; Ta 2.28 -0.22 -1.30; Ta -0.32 -2.18 1.45; Ta -1.98 1.62 0.69; Ta 0.60 2.26 -1.27; Ta 1.66 1.81 1.28; Si -1.93 1.27 -1.85; Si -2.75 -0.92 1.20; Ta 0.70 -3.18 -1.03; Ta 0.11 0.57 -3.51"}, "moving_most_across_the_top": "the guest", "at_the_end": {"neighbours": {"Si": {"count": 3, "shortest_Å": 2.28, "mean_Å": 2.44}, "Ta": {"count": 8, "shortest_Å": 2.48, "mean_Å": 2.85}}, "charge_e": -0.57, "volume_Å³": 13.6, "moment_μB": 0.0}, "jump_Å": 2.47, "neighbours_left_behind": 4, "other_atoms_that_moved_over_1_Å": ["Si 1.5", "Ta 1.3", "Ta 1.1"], "band": [[0.0, 0.0], [0.3, 0.26], [0.9, 0.52], [1.2, 0.35], [1.4, 0.13], [1.6, 0.04], [1.8, -0.08], [2.1, -0.24], [2.5, -0.48], [2.5, -0.37], [2.5, -0.36]], "band's_warnings": ["neb_end_point"], "other_bands'_tops_eV": ["0.52", "1.68 (unfinished)", "2.95 (unfinished)", "3.07 (unfinished)"], "moved_with_spin": false, "rise_in_the_cell's_pressure_from_start_to_top_GPa": 0.36}}, {"cell": 3, "doubts": ["Some of these results are doubtful; see the notes after them."], "solution_energy_eV": {"r²SCAN": 0.91, "PBEsol": 0.92}, "barrier_eV": {"r²SCAN": 0.63, "PBEsol": 0.63, "RPBE": 0.61}, "top_over_the_element_eV": {"r²SCAN": 1.54, "PBEsol": 1.55, "RPBE": 1.71}, "end_over_start_eV": {"r²SCAN": 0.51, "PBEsol": 0.36, "RPBE": 0.36}, "log10_of_the_hop's_rate_per_s": {"100 °C": {"r²SCAN": 4.3, "PBEsol": 4.3, "RPBE": 4.7, "spread": 0.4}, "400 °C": {"r²SCAN": 8.4, "PBEsol": 8.4, "RPBE": 8.6, "spread": 0.2}}, "in_r²SCAN": {"start's_distance_from_the_void_Å": 0.6, "at_the_start": {"neighbours": {"Ta": {"count": 8, "shortest_Å": 2.48, "mean_Å": 2.61}}, "charge_e": -1.06, "volume_Å³": 14.8, "moment_μB": 0.0, "atoms_near": "Ta 0.87 2.20 0.75; Ta 1.05 -2.21 0.40; Ta -1.38 1.55 -1.42; Ta -2.16 -1.32 0.21; Ta 0.67 -0.30 2.57; Ta -0.53 -1.25 -2.32; Ta 1.94 0.22 -1.90; Si 2.71 0.16 0.65; Ta -1.78 1.21 1.82; Si 0.94 2.78 -1.85; Si -2.87 -0.43 -2.06"}, "host_atoms_displaced_over_1_Å_at_the_start": {}, "rise_in_the_cell's_pressure_on_insertion_GPa": 1.58, "estimated_change_at_a_relaxed_volume_eV": {"solution_energy": -0.07, "barrier": -0.04}, "at_the_top": {"neighbours": {"Ta": {"count": 7, "shortest_Å": 2.44, "mean_Å": 2.67}}, "charge_e": -0.82, "volume_Å³": 16.6, "moment_μB": 0.0, "atoms_near": "Ta -1.69 -1.74 -0.29; Ta 1.64 1.93 0.18; Ta -0.48 1.44 -2.07; Ta 1.72 -1.91 -0.37; Ta 1.59 -0.31 2.07; Ta -1.36 2.15 0.81; Ta 0.18 -1.20 -3.01; Si -2.17 -0.52 -2.54; Ta -3.35 0.95 -0.68; Si 3.57 0.12 0.03"}, "moving_most_across_the_top": "the guest", "at_the_end": {"neighbours": {"Si": {"count": 2, "shortest_Å": 2.38, "mean_Å": 2.48}, "Ta": {"count": 8, "shortest_Å": 2.44, "mean_Å": 2.79}}, "charge_e": -0.6, "volume_Å³": 14.2, "moment_μB": 0.0}, "jump_Å": 3.3, "neighbours_left_behind": 4, "other_atoms_that_moved_over_1_Å": ["Ta 1.6", "Ta 1.0"], "band": [[0.0, 0.0], [0.3, 0.67], [1.0], [2.0, 0.16], [2.6, -0.39], [2.9, -0.19], [3.1, -0.35], [3.3, -0.5], [3.1, 0.15], [3.0, 0.56], [3.3, 0.55]], "band's_warnings": ["neb_end_point"], "other_bands'_tops_eV": ["0.81", "0.92", "1.52 (unfinished)", "1.60 (unfinished)", "1.69 (unfinished)"], "moved_with_spin": false, "rise_in_the_cell's_pressure_from_start_to_top_GPa": 0.41}, "notes_on_the_results": {"doubts": ["Between its ends the band dips 0.5 eV below both, so the barrier isn't that of leaving the lowest state on the way."]}}, {"cell": 3, "solution_energy_eV": {"r²SCAN": 0.88, "PBEsol": 0.85, "RPBE": 0.97}, "barrier_eV": {"r²SCAN": 0.91, "PBEsol": 0.92, "RPBE": 0.87}, "top_over_the_element_eV": {"r²SCAN": 1.79, "PBEsol": 1.77, "RPBE": 1.84}, "end_over_start_eV": {"r²SCAN": -0.73, "PBEsol": -0.66, "RPBE": -0.69}, "log10_of_the_hop's_rate_per_s": {"100 °C": {"r²SCAN": 0.5, "PBEsol": 0.5, "RPBE": 1.1, "spread": 0.6}, "400 °C": {"r²SCAN": 6.3, "PBEsol": 6.3, "RPBE": 6.6, "spread": 0.3}}, "in_r²SCAN": {"start's_distance_from_the_void_Å": 0.8, "at_the_start": {"neighbours": {"Si": {"count": 2, "shortest_Å": 2.39, "mean_Å": 2.39}, "Ta": {"count": 8, "shortest_Å": 2.56, "mean_Å": 2.75}}, "charge_e": -0.71, "volume_Å³": 13.9, "moment_μB": 0.0, "atoms_near": "Si 2.14 -0.78 0.72; Si 0.22 0.54 -2.32; Ta -0.11 -2.21 1.29; Ta -1.34 2.09 -0.65; Ta 1.35 1.91 1.18; Ta -1.71 -1.10 -1.79; Ta -2.58 -0.67 0.85; Ta -0.84 0.87 2.53; Ta 1.26 -2.07 -1.47; Ta 2.67 0.44 -1.51"}, "host_atoms_displaced_over_1_Å_at_the_start": {"Ta": 1}, "rise_in_the_cell's_pressure_on_insertion_GPa": 1.68, "estimated_change_at_a_relaxed_volume_eV": {"solution_energy": -0.07, "barrier": -0.02}, "at_the_top": {"neighbours": {"Si": {"count": 1, "shortest_Å": 2.46, "mean_Å": 2.46}, "Ta": {"count": 9, "shortest_Å": 2.45, "mean_Å": 2.82}}, "charge_e": -0.71, "volume_Å³": 14.7, "moment_μB": 0.0, "atoms_near": "Ta -1.70 -1.56 -0.84; Si 1.04 -0.84 -2.07; Ta 1.24 0.84 2.01; Ta -1.36 1.92 1.03; Ta 2.66 0.31 -0.35; Ta 0.32 2.49 -1.15; Ta 1.17 -2.53 -0.17; Ta -1.84 0.83 -2.18; Ta -2.31 -0.77 2.18; Ta 0.14 -2.15 2.53; Si 2.59 -1.38 1.69"}, "moving_most_across_the_top": "Si, 2.5 Å from the guest", "at_the_end": {"neighbours": {"Si": {"count": 1, "shortest_Å": 2.51, "mean_Å": 2.51}, "Ta": {"count": 9, "shortest_Å": 2.58, "mean_Å": 2.73}}, "charge_e": -0.77, "volume_Å³": 14.8, "moment_μB": 0.0}, "jump_Å": 2.3, "neighbours_left_behind": 4, "other_atoms_that_moved_over_1_Å": ["Si 2.7", "Ta 1.3"], "band": [[0.0, 0.0], [0.1, 0.14], [0.2, 0.28], [0.4, 0.75], [0.5, 0.92], [0.7, 0.88], [1.0, 0.89], [1.5], [1.9, 0.67], [2.3, -0.42], [2.3, -0.71]], "other_bands'_tops_eV": ["2.71 (unfinished)", "2.76 (unfinished)", "2.83 (unfinished)"], "moved_with_spin": false, "rise_in_the_cell's_pressure_from_start_to_top_GPa": 0.22}}], "run_times": ["a search for paths on the learned potential PET-MAD-S 1.6 (101 atoms): 2,171 s on 16 vCPUs (Intel Xeon).", "r²SCAN relaxations and elastic bands in our DFT code, for a guest in a void, 14 runs (101 atoms): 35 to 97 s each on one H100.", "searches for saddles and their ends with a learned potential, and not DFT, 7 runs (101 atoms): 64 to 153 s each on one shared H100.", "searches for lower electronic states, and single points in r²SCAN, PBEsol and RPBE, in our DFT code, 8 runs (100 to 101 atoms): 52 to 163 s each on one H100.", "a search for paths on the learned potential PET-MAD-S 1.6 (101 atoms): 1,682 s on 4 vCPUs (AMD EPYC).", "r²SCAN relaxation of an element's crystal in our DFT code (2 atoms): 9 s on 8 vCPUs (AMD EPYC).", "PBEsol relaxation of an element's crystal in our DFT code (2 atoms): 6 s on 8 vCPUs (AMD EPYC).", "RPBE relaxation of an element's crystal in our DFT code (2 atoms): 7 s on 8 vCPUs (AMD EPYC).", "searches for lower electronic states, and single points in r²SCAN, PBEsol and RPBE, in our DFT code, 2 runs (100 atoms): 44 to 47 s each on one H200."]}